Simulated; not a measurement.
{"formula": "Y3ZnS2", "space_group": "Immm", "property": "Bader charges", "method": {"name": "r²SCAN, with Bader's analysis of the density", "program": "our DFT code", "known_error": "In our tests on over 100 crystals, our DFT code's and VASP's mean charges of an element differed by 0.01 e in the median, and by about 0.3 e at most, in perchlorates, where our DFT code's match a calculation with all the electrons."}, "notes": ["A Bader charge is not an oxidation state: in a salt it's usually smaller, and in an alloy it also counts how the atoms share the space.", "Our own script averages the atoms' charges, and gives any maximum of the density on a bond between two like atoms of a non-metal or metalloid to those atoms.", "Electrons between the atoms, as in an electride, count as an atom's unless the density has a maximum there."], "values": {"mean_charges_e": {"Y": 1.69, "Zn": -1.78, "S": -1.64}, "mean_basin_volumes_Å3": {"Y": 16.1, "Zn": 31.1, "S": 27.4}}, "structure": {"cell": {"a": 3.884, "b": 5.649, "c": 12.241}, "sites": [["Y", "2a", 0, 0, 0], ["Y", "4i", 0, 0, 0.3269], ["Zn", "2d", 0.5, 0, 0.5], ["S", "4j", 0.5, 0, 0.1661]], "relaxed_in": "r²SCAN", "starting_structure": "a calculated one from the Alexandria database"}, "ground_state": {"method": "r²SCAN", "program": "our DFT code", "energy_above_hull_meV_per_atom": 30, "magnetic_order": "none"}, "run_times": {"this_property": ["Our DFT code, r²SCAN single point with Bader charges (6 atoms, 648 k-points): 15 s on 4 vCPUs (AMD EPYC)."]}}